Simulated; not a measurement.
{"material": "amorphous SiO₂/largely crystalline HfO₂ with an oxide layer of 50% Tl and 50% Y", "family": "dipole layers between amorphous silica and largely crystalline hafnia", "design": {"dopant": "Y", "codopant": "Tl", "share": 50}, "added_cations_1e14_per_cm2": {"Tl": 3.63, "Y": 3.63}, "method": "Learned potentials made this structure. NEP89 quenched the two films, and PET-MAD relaxed them, and then, with every mass set to 25 u, melted the middle of the stack at 5000 K, held it at 3200 K for 4.5 ps, cooled it to 1400 K in 9 ps and then to 100 K, and relaxed it. r²SCAN at 500 eV (PAW, Γ point, dipole correction) then relaxed it for up to 12 steps, towards 0.12 eV/Å. Atoms tagged 0 stayed where the potentials put them, and those tagged 2 moved as one body. The undoped stacks' and crystalline oxides' values were calculated beforehand in the DFT code, with the same PAW files. A threshold shift is the vacuum step of a blank, which is the same stack with a layer of HfO₂, less this stack's.", "check_against_measurements": "This method missed its check: for six elements, differences between mean shifts were 0.32 V off, where 0.25 was allowed and predicting no change gives 0.44. That supports a large change's direction, and not its size. The other quantities are unchecked. No measured shift was compared for Tl. Measured with Y alone, in other stacks: −0.14 V for 0.1 nm of its oxide, and −0.22 V for 0.7 nm (Zheng et al., IEEE Transactions on Electron Devices, 2022).", "limits": "There is no silicon channel, gate metal or fixed charge, and the layer was put at the interface by hand. The potentials have no explicit long-range electrostatics. PET-MAD's energies favour large dipoles more than r²SCAN's do, so it probably exaggerates differences between layers. The slab's free faces can set its gap. The melt's height is fixed by an assumed volume for each oxide, which the added thickness mostly repeats.", "note": "This is one small glass. Its step scatters from glass to glass by 0.6 to 1.2 V, depending on the layer, so only the mean of many is a prediction. A state's shares are as the DFT code divides it among the atoms, and another division would give other shares.", "zero_of_the_shifts": "The blank only adds HfO₂ to HfO₂, which should shift nothing, yet its vacuum step lies 0.26 ± 0.05 V from that of the stack with no layer, for an unknown cause. So the zero of these shifts is unsure by about that much, and those from the blank were mostly more negative than the measured ones.", "threshold_shift_of_all_cells_V": {"mean": -0.823, "standard_error": 0.08, "cells": 124, "mean_from_the_stack_with_no_layer": -0.56}, "r2SCAN": {"vacuum_step_hafnia_less_silica_eV": 0.4, "slab_gap_eV": 3.572, "highest_filled_state_shares": {"Si": 0.0, "O": 0.95, "Hf": 0.05, "Tl": 0.0, "Y": 0.0}, "lowest_empty_state_shares": {"Si": 0.01, "O": 0.37, "Hf": 0.05, "Tl": 0.54, "Y": 0.03}, "threshold_shift_V": -1.818, "largest_force_left_eV_per_angstrom": 0.118, "dopants": {"Tl": {"effective_coordination_number": 3.67, "oxygen_bond_angstrom": 2.685, "share_of_its_oxygens_on_Si": 0.5, "share_of_its_oxygens_on_Hf": 0.5}, "Y": {"effective_coordination_number": 4.81, "oxygen_bond_angstrom": 2.217, "share_of_its_oxygens_on_Si": 0.31, "share_of_its_oxygens_on_Hf": 0.75}}, "Si_O_Si_bridges": 44, "oxygens_on_one_Si": 8, "O_O_bonds": 0}, "structure_from_the_learned_potentials": {"cell_angstrom": [10.5, 10.5, 29.0], "elements": "Si O O Si Si Si Si O O Si Si O Si O O O O O O Si O O Si O O O O Si O Si O Si O O O O O O Si O O O Si O Si O Si Si O Si O Si Si O O Si O O O O O O O Si O Si O O O O O O O O O Hf Hf Hf O O O Hf O Hf O Hf O Hf Hf Hf O O O Hf O O Hf Hf O O Hf Hf O O O Hf O O Hf O O Hf O O O O O Hf Hf O O Hf O O Hf O O Hf Hf O O O O O O O O O O O Hf O O O O O O Tl O Tl Tl Y O Y Tl O Y Y O O", "tags": "0001100000110101011101100110010111110111010011111000110111100100101010101212122222122221221121121121212111221112112121221122122221112112112111221111111111111111", "positions_angstrom": [[0.76, 0.581, 5.827], [4.452, 4.374, 7.993], [8.65, 3.185, 6.716], [2.898, 6.061, 13.5], [9.81, 4.617, 10.546], [4.683, 7.5, 6.526], [5.706, 1.906, 5.92], [0.191, 9.733, 6.534], [2.17, 0.05, 5.174], [8.631, 1.666, 6.127], [7.277, 7.505, 10.955], [4.352, 7.728, 10.308], [9.533, 9.768, 7.676], [10.202, 9.069, 13.774], [4.379, 6.017, 5.914], [0.072, 3.407, 11.209], [1.183, 1.844, 6.752], [1.573, 0.555, 10.883], [8.276, 4.577, 11.242], [7.016, 4.854, 12.252], [5.341, 3.475, 5.655], [5.52, 10.0, 9.228], [4.209, 3.565, 11.984], [3.704, 10.429, 7.43], [3.813, 7.754, 7.882], [3.994, 10.077, 11.425], [0.014, 6.1, 10.726], [9.352, 4.511, 7.32], [2.787, 3.875, 6.016], [9.89, 8.988, 15.379], [4.206, 8.718, 5.536], [8.928, 9.317, 12.758], [10.195, 10.022, 9.18], [9.304, 10.414, 15.829], [9.596, 4.306, 15.482], [7.308, 4.981, 13.822], [7.197, 1.58, 5.377], [6.414, 8.855, 11.235], [3.271, 4.272, 9.083], [6.489, 6.318, 11.751], [8.646, 0.603, 7.369], [3.92, 3.903, 10.461], [1.56, 3.396, 6.964], [2.054, 3.38, 8.509], [3.21, 7.276, 9.263], [8.779, 7.754, 15.453], [1.128, 7.245, 11.044], [3.164, 0.92, 11.014], [1.804, 7.908, 9.678], [7.62, 7.162, 7.675], [9.89, 1.242, 5.134], [4.726, 0.668, 8.46], [5.017, 9.175, 10.558], [3.558, 2.051, 12.131], [8.622, 8.436, 7.672], [0.254, 10.083, 10.726], [7.363, 7.068, 9.347], [3.805, 1.396, 9.583], [3.428, 4.54, 12.996], [9.582, 4.357, 8.916], [0.354, 4.46, 6.685], [0.511, 8.673, 11.461], [4.675, 0.869, 5.2], [4.265, 4.461, 6.369], [9.463, 0.026, 11.684], [3.661, 10.243, 5.804], [2.733, 5.756, 9.269], [8.454, 5.859, 7.091], [2.214, 6.754, 12.142], [5.608, 1.663, 7.536], [5.844, 3.681, 12.112], [6.298, 7.531, 6.788], [10.11, 5.051, 20.239], [6.57, 1.544, 23.864], [7.328, 6.832, 18.139], [5.132, 1.543, 22.338], [6.113, 8.51, 18.421], [10.387, 5.038, 22.334], [6.244, 10.292, 22.051], [9.015, 5.037, 23.802], [3.718, 6.798, 21.859], [10.382, 1.542, 22.335], [7.652, 1.525, 19.808], [5.129, 8.544, 22.344], [3.716, 10.296, 21.856], [7.717, 10.291, 23.436], [8.976, 3.283, 21.851], [3.475, 6.797, 19.723], [7.72, 6.791, 23.436], [7.72, 3.288, 23.434], [7.431, 10.131, 17.891], [2.367, 5.008, 20.095], [3.758, 8.548, 23.816], [0.92, 4.961, 18.727], [7.593, 5.048, 19.933], [8.97, 6.793, 21.852], [3.526, 10.301, 19.702], [8.694, 10.277, 19.697], [1.318, 8.543, 23.863], [2.115, 3.297, 18.136], [2.467, 6.793, 23.441], [8.685, 3.294, 19.706], [6.253, 3.291, 22.043], [10.136, 1.542, 20.246], [7.448, 3.462, 17.976], [3.553, 3.284, 19.741], [1.003, 3.29, 22.043], [6.576, 5.039, 23.864], [0.881, 1.531, 18.66], [4.796, 10.188, 18.142], [6.152, 5.146, 16.293], [2.469, 3.291, 23.437], [4.805, 3.423, 18.149], [2.368, 8.564, 19.874], [0.996, 6.793, 22.05], [4.881, 8.549, 20.172], [0.994, 10.294, 22.05], [8.713, 6.779, 19.659], [2.465, 10.294, 23.44], [9.01, 8.543, 23.806], [4.797, 6.83, 18.206], [7.34, 10.193, 15.718], [3.76, 1.543, 23.812], [3.725, 3.289, 21.855], [6.132, 5.126, 18.417], [6.245, 6.794, 22.052], [1.323, 5.04, 23.863], [10.381, 8.544, 22.336], [5.136, 5.04, 22.339], [2.104, 10.344, 18.094], [7.674, 9.79, 13.674], [10.142, 8.414, 20.061], [8.966, 10.294, 21.849], [4.879, 5.058, 20.161], [4.836, 1.554, 20.155], [6.57, 8.542, 23.866], [2.34, 1.548, 20.006], [0.654, 8.474, 16.27], [1.318, 1.546, 23.865], [7.585, 8.567, 19.918], [0.921, 8.595, 18.422], [10.162, 3.247, 18.329], [3.764, 5.042, 23.808], [9.01, 1.538, 23.809], [4.211, 6.794, 14.1], [10.166, 10.337, 18.351], [6.666, 1.529, 15.903], [3.454, 9.412, 15.794], [2.0, 6.694, 18.188], [8.198, 1.88, 10.291], [3.519, 3.612, 15.996], [10.376, 6.206, 15.776], [1.711, 5.816, 14.568], [6.125, 1.56, 18.25], [0.644, 3.092, 13.562], [10.034, 6.459, 18.051], [7.628, 3.615, 15.732], [6.26, 6.784, 14.944], [8.576, 7.963, 11.84], [6.046, 8.651, 16.137]]}, "structure_after_r2SCAN": {"cell_angstrom": [10.5, 10.5, 29.0], "elements": "Si O O Si Si Si Si O O Si Si O Si O O O O O O Si O O Si O O O O Si O Si O Si O O O O O O Si O O O Si O Si O Si Si O Si O Si Si O O Si O O O O O O O Si O Si O O O O O O O O O Hf Hf Hf O O O Hf O Hf O Hf O Hf Hf Hf O O O Hf O O Hf Hf O O Hf Hf O O O Hf O O Hf O O Hf O O O O O Hf Hf O O Hf O O Hf O O Hf Hf O O O O O O O O O O O Hf O O O O O O Tl O Tl Tl Y O Y Tl O Y Y O O", "tags": "0001100000110101011101100110010111110111010011111000110111100100101010101212122222122221221121121121212111221112112121221122122221112112112111221111111111111111", "positions_angstrom": [[0.76, 0.581, 5.827], [4.452, 4.374, 7.993], [8.65, 3.185, 6.716], [2.534, 5.861, 13.404], [9.728, 4.526, 10.555], [4.683, 7.5, 6.526], [5.706, 1.906, 5.92], [0.191, 9.733, 6.534], [2.17, 0.05, 5.174], [8.631, 1.666, 6.127], [7.19, 7.414, 10.884], [4.238, 7.767, 10.309], [9.533, 9.768, 7.676], [10.165, 8.736, 13.6], [4.379, 6.017, 5.914], [-0.138, 3.218, 11.174], [1.183, 1.844, 6.752], [1.582, 0.501, 10.862], [8.2, 4.578, 11.255], [6.951, 4.884, 12.269], [5.341, 3.475, 5.655], [5.514, 9.994, 9.216], [4.184, 3.509, 11.986], [3.704, 10.429, 7.43], [3.813, 7.754, 7.882], [4.013, 10.075, 11.428], [-0.035, 5.978, 10.725], [9.352, 4.511, 7.32], [2.787, 3.875, 6.016], [9.941, 8.809, 15.223], [4.206, 8.718, 5.536], [8.934, 9.13, 12.595], [10.222, 10.034, 9.138], [9.346, 10.263, 15.563], [9.398, 3.833, 15.202], [7.263, 5.131, 13.819], [7.197, 1.58, 5.377], [6.386, 8.784, 11.183], [3.302, 4.228, 9.101], [6.333, 6.242, 11.615], [8.646, 0.603, 7.369], [4.026, 3.812, 10.433], [1.56, 3.396, 6.964], [2.054, 3.38, 8.509], [3.165, 7.248, 9.237], [8.652, 7.791, 15.43], [1.053, 7.15, 10.933], [3.159, 0.886, 11.005], [1.684, 7.776, 9.52], [7.62, 7.162, 7.675], [9.89, 1.242, 5.134], [4.726, 0.668, 8.46], [4.996, 9.164, 10.537], [3.548, 2.001, 12.124], [8.622, 8.436, 7.672], [0.269, 10.04, 10.677], [7.285, 7.008, 9.283], [3.78, 1.372, 9.568], [3.304, 4.457, 12.916], [9.582, 4.357, 8.916], [0.354, 4.46, 6.685], [0.5, 8.601, 11.337], [4.675, 0.869, 5.2], [4.265, 4.461, 6.369], [9.47, -0.077, 11.626], [3.661, 10.243, 5.804], [2.795, 5.707, 9.339], [8.454, 5.859, 7.091], [2.144, 6.675, 12.018], [5.608, 1.663, 7.536], [5.801, 3.661, 12.253], [6.298, 7.531, 6.788], [10.016, 4.406, 19.778], [6.456, 0.873, 23.457], [7.198, 6.129, 17.646], [5.018, 0.872, 21.931], [6.014, 7.885, 18.052], [10.274, 4.367, 21.927], [6.13, 9.621, 21.644], [8.901, 4.366, 23.395], [3.605, 6.127, 21.452], [10.268, 0.871, 21.928], [7.562, 0.884, 19.467], [5.016, 7.873, 21.937], [3.603, 9.625, 21.449], [7.604, 9.62, 23.029], [8.863, 2.612, 21.444], [3.375, 6.137, 19.293], [7.606, 6.12, 23.03], [7.607, 2.617, 23.027], [7.353, 9.522, 17.594], [2.236, 4.34, 19.634], [3.645, 7.877, 23.409], [0.813, 4.311, 18.239], [7.482, 4.402, 19.554], [8.856, 6.122, 21.445], [3.401, 9.653, 19.324], [8.602, 9.617, 19.328], [1.204, 7.872, 23.456], [2.003, 2.615, 17.696], [2.354, 6.122, 23.034], [8.609, 2.638, 19.321], [6.139, 2.62, 21.636], [10.028, 0.89, 19.829], [7.344, 2.821, 17.624], [3.378, 2.6, 19.361], [0.89, 2.619, 21.636], [6.462, 4.368, 23.457], [0.757, 0.864, 18.236], [4.703, 9.547, 17.798], [5.778, 4.227, 15.973], [2.355, 2.62, 23.03], [4.688, 2.713, 17.842], [2.269, 7.9, 19.511], [0.883, 6.122, 21.643], [4.776, 7.841, 19.752], [0.881, 9.623, 21.643], [8.601, 6.117, 19.248], [2.351, 9.623, 23.033], [8.897, 7.872, 23.4], [4.695, 6.188, 17.686], [7.338, 9.622, 15.461], [3.646, 0.872, 23.406], [3.612, 2.618, 21.448], [5.996, 4.43, 18.088], [6.131, 6.123, 21.646], [1.21, 4.369, 23.456], [10.268, 7.872, 21.929], [5.023, 4.369, 21.932], [2.02, 9.698, 17.717], [7.66, 9.618, 13.43], [10.031, 7.726, 19.693], [8.853, 9.622, 21.442], [4.748, 4.442, 19.751], [4.698, 0.877, 19.788], [6.457, 7.871, 23.459], [2.196, 0.892, 19.612], [0.661, 8.031, 15.942], [1.204, 0.875, 23.458], [7.484, 7.868, 19.51], [0.836, 7.908, 18.079], [10.044, 2.579, 17.901], [3.65, 4.371, 23.401], [8.897, 0.866, 23.402], [3.67, 6.616, 14.258], [10.075, 9.633, 18.001], [6.515, 0.935, 15.644], [3.32, 9.182, 15.423], [1.917, 6.054, 17.8], [8.191, 1.84, 10.429], [3.635, 2.646, 15.653], [9.862, 5.879, 15.353], [1.183, 5.44, 14.172], [6.026, 0.9, 17.946], [0.548, 2.79, 13.655], [9.939, 5.911, 17.615], [7.48, 2.973, 15.454], [5.603, 6.176, 15.125], [8.567, 7.805, 11.646], [5.924, 8.171, 15.835]]}, "run_times": ["melt and quench of 2 cells with the learned potential PET-MAD, 64 runs (160 atoms): 2,143 to 5,660 s each on 4 vCPUs (AMD EPYC, Intel Xeon).", "r²SCAN relaxation, 124 runs (160 atoms): 97 to 1,588 s each on 16 vCPUs (AMD EPYC, Intel Xeon).", "HSE06 single point, 4 runs (160 atoms): 531 to 1,010 s each on 16 vCPUs (AMD EPYC, Intel Xeon)."]}